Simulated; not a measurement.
{"formula": "Nb2V3As2", "space_group": "C2/m", "property": "plasma frequency and Fermi velocity", "method": {"name": "r²SCAN", "program": "The DFT code and BoltzTraP2 26.3.1", "known_error": "In our tests on 28 metals, its plasma frequencies missed the measured ones by 13% in the median and were mostly too high, most of all in the magnets Fe and FeSn, at 1.7 and 2.6 times the measured."}, "notes": ["BoltzTraP2 interpolated the bands from 1602 irreducible k-points. The sums over the Fermi surface are at 300 K, without spin–orbit coupling. The plasma frequency is Drude's, unscreened. All electrons are taken to have one mean free path λ, which isn't calculated. Correlations that make electrons heavier are left out.", "These are the figures of the magnetic order that is given, and can change much with that order."], "caution": "The crystal's structure or ground state is in some doubt; see the notes after the results.", "values": {"plasma_frequency_eV": 3.02, "rms_fermi_velocity_1e5_m_per_s": 3.02, "resistivity_times_mean_free_path_1e-16_ohm_m2": 17.7, "lowest_plasma_frequency_eV": 2.79, "highest_plasma_frequency_eV": 3.36, "resistivity_times_mean_free_path_along_best_axis_1e-16_ohm_m2": 14.0, "resistivity_times_mean_free_path_along_worst_axis_1e-16_ohm_m2": 20.6, "spin_polarisation_of_current_percent": -14}, "structure": {"cell": {"a": 9.66, "b": 3.409, "c": 6.908, "beta": 110.43}, "sites": [["Nb", "4i", 0.396, 0, 0.244], ["V", "2a", 0, 0, 0], ["V", "4i", 0.131, 0, 0.4408], ["As", "4i", 0.326, 0, 0.7959]], "relaxed_in": "r²SCAN", "starting_structure": "a calculated one from the Alexandria database"}, "ground_state": {"method": "r²SCAN", "program": "dft", "energy_above_hull_meV_per_atom": 85, "magnetic_order": "ferromagnetic", "kind_of_order_is_decided_in_this_method": false}, "notes_on_the_results": {"notes": ["The plasma frequency is 3.36 eV at 4° from c, 2.88 along b and 2.79 at 4° from the normal to the bc plane, with a root mean square of 3.02.", "The resistivity times λ is 14.0 × 10⁻¹⁶ Ω m² at 7° from c, 20.3 at 7° from the normal to the bc plane and 20.6 along b, with a harmonic mean of 17.7.", "The mean plasma frequency is 1.99 eV for the majority spin and 2.28 eV for the minority spin, which add in squares. In these sums the two spins have 0.31 and 0.28 states per eV and atom, with root-mean-square velocities of 2.74 and 3.30 × 10⁵ m/s. With one relaxation time, the current's spin polarisation is 14%, in favour of the minority spin.", "The remaining notes are on the crystal's structure and ground state.", "The magnetic order is undecided, since the lowest states are too close to rank with confidence. DFT often gives a metal weak moments that the real one lacks, so this one's may not be real."]}, "run_times": {"this_property": ["r²SCAN single point with band energies, 6 runs (7 atoms, 900 k-points, spin-polarised): from 22 s (bands at 209 k-points) to 35 s (bands at 801 k-points) on 16 vCPUs, summing to 2.8 min.", "BoltzTraP2, band interpolation and Boltzmann transport, 3 runs (7 atoms, 13 bands): from 7 s (209 irreducible k-points) to 18 s (1,602 irreducible k-points) on 4 vCPUs (AMD EPYC), summing to 32 s.", "Together these used 47 vCPU-minutes."]}}